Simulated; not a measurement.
{"formula": "Tl2AcNpSe4", "space_group": "P2/m", "property": "magnetic ordering temperature, exchange couplings and magnons", "method": {"name": "r²SCAN+rVV10 fit to collinear orders' energies, with a classical Monte Carlo", "program": "The DFT code and UppASD 6.0.2", "known_error": "Our tests had too few crystals with such spins to give its error."}, "notes": ["The couplings are from the energies of collinear orders, with the relaxed crystal held. 16 runs were made, in cells of up to 32 atoms. The k-meshes have 12 to 27 points.", "The Curie–Weiss temperature is much rougher than an ordering temperature, and can have the wrong sign where couplings compete.", "With the same couplings, quantum spins S would have mean-field and Curie–Weiss temperatures (S + 1)/S times as large as these classical ones.", "The remaining notes are on the crystal's structure and ground state.", "A partly filled 5f shell has several states in r²SCAN, and a calculation can end in one that is up to 0.1 eV per atom above the lowest, with another gap and another ranking of the magnetic orders.", "The ground state's moments on neptunium are the spins alone, without the orbital moments that spin–orbit coupling brings. The real moments on neptunium, and their order, may be quite different, or they may vanish.", "r²SCAN puts the filled 5f levels of neptunium too high and the empty ones too low, so the real gap may be much wider than r²SCAN's.", "With spin–orbit coupling a gap in r²SCAN+rVV10 is usually too narrow, so it needn't be nearer the real one than the gap without.", "r²SCAN+rVV10 can choose the wrong magnetic order, or give one to a crystal that really has none."], "caution": "Some of these results are doubtful; see the notes after them.", "values": {"neel_temperature_K": null}, "structure": {"cell": {"a": 7.641, "b": 4.406, "c": 8.014, "beta": 108.48}, "sites": [["Tl", "1a", 0, 0, 0], ["Tl", "1e", 0.5, 0.5, 0], ["Ac", "1f", 0, 0.5, 0.5], ["Np", "1g", 0.5, 0, 0.5], ["Se", "2m", 0.2522, 0, 0.7186], ["Se", "2n", 0.2744, 0.5, 0.2877]], "relaxed_in": "r²SCAN+rVV10", "starting_structure": "a calculated one from the Alexandria database"}, "ground_state": {"method": "r²SCAN+rVV10", "program": "dft", "energy_above_hull_meV_per_atom": 25, "magnetic_order": "antiferromagnetic"}, "notes_on_the_results": {"notes": ["The fit is too poor for any of the figures below to be given as a value. Such a misfit comes from couplings of more than two spins, from orbitals that are filled differently in different orders, or from longer couplings than could be fitted.", "They are fitted to E = −Σ J e·e over pairs of unit vectors, so a positive J favours parallel spins. There are 5 couplings, out to 8.8 Å, which take in those of longer bonds. Of the couplings, 2 are too small to tell from none, and taken as none. The fit misses the energies by 0.16 meV per spin, where those energies span 1.5 meV per spin. The spins are Np 4.0 μB, by the orders' net moments. Spin–orbit coupling is left out, and the functional describes the f moments of Np badly, so what follows may be far from the truth.", "The chief couplings in meV, each with the first atom's number of such neighbours and how their spins lie: Np–Np +0.47 (2 at 4.41 Å, parallel), −0.17 (2 at 7.64 Å, opposed), −0.11 (4 at 8.82 Å, opposed).", "All of one atom's couplings add up to: Np +1.71 meV. In such a sum each counts as positive where it favours this order. In the model, parallel spins lie 0.77 meV per spin above this order, with the structure held.", "In the model this order is stable against every small turn, so no spiral, canting or other order lies lower.", "In a classical Monte Carlo (UppASD) it orders at 3.1 K, against 6.6 K in mean field. In one direction its order has next to no stiffness, since its layers or chains are hardly coupled or since couplings cancel, and a lone layer or chain of such spins never quite orders. So the Monte Carlo's figure is only an estimate: the temperature at which the order spreads across the finite sample that was simulated, or across one of its layers. Whether and where the real crystal orders would depend on its anisotropy and on quantum fluctuations, which are left out. The Curie–Weiss temperature is +0.61 K for these classical spins.", "Magnons, by UppASD's linear spin-wave theory without anisotropy: their band is 1.3 meV wide, and long waves travel at 0.45 km/s in the fastest direction. The long waves' speed in the slowest direction couldn't be settled."]}, "run_times": {"this_property": ["r²SCAN+rVV10 single point, 14 runs (spin-polarised): from 42 s (16 atoms, 24 k-points) to 11 min (32 atoms, 12 k-points) on 16 vCPUs, summing to 46 min.", "r²SCAN+rVV10 single point, 2 runs (16 atoms, 18 k-points, spin-polarised): 4.9 to 11 min each on 4 vCPUs (Intel Xeon).", "UppASD, classical Heisenberg Monte Carlo temperature scan with the model's ground state and spin waves (2 spins and 8 couplings per cell, supercells of some thousands of spins): 31 s on 16 vCPUs (AMD EPYC).", "Together these used 13 vCPU-hours."]}}